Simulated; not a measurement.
{"formula": "C16H28Cl2F6P2Pd", "space_group": "P-1", "property": "relaxed structure and formation energy", "method": {"name": "r²SCAN+rVV10", "program": "dft", "known_error": "On molecular and organic crystals with hydrogen in our tests, none with a Hubbard U, it put 14 formation energies 0.1 eV per atom below their measured enthalpies, and made volumes 5% too small, on average. Its competing phases and elements may have used any of our builds. Put on one zero, their energies agreed within 0.13 meV per atom in nine of ten, but about one magnetic run in fifty ended in another state."}, "notes": ["The hull is built from a list of measured and predicted phases of these elements, in the same method. Most of those were relaxed by a learned potential and then loosely by DFT, which in a few left the potential's cell as it was.", "In our tests the cohesive energies of 22 transition metals missed by 0.4 eV per atom on average, and a compound carries its elements' errors in proportion.", "The formation energy leaves out zero-point energy, which matters with so much hydrogen.", "The cohesive energy is relative to free atoms, and not to free molecules.", "An organic compound can lie far above the hull and still keep, since its bonds change only over high barriers.", "The groups are judged by their atoms' distances, and leave out bonds to metals.", "A label such as C1 counts that element's sites, in the structure's order.", "Our list of phases has no other structure of this formula, so none was compared.", "In a crystal of molecules, the gap in r²SCAN+rVV10 was typically 35 to 45% narrower than by G₀W₀ in our tests."], "values": {"formation_energy_eV_per_atom": -0.398, "energy_above_hull_meV_per_atom": 191, "cohesive_energy_eV_per_atom": 4.18, "band_gap_eV": 2.77, "gap_is_direct": false, "least_direct_gap_eV": 2.78, "density_g_per_cm3": 1.77, "volume_Å3_per_atom": 9.81, "magnetic_order": "none", "covalent_groups_of_non_metals_per_formula_unit": {"C8H14F3P": 2}, "dimensions_of_bonding": 0, "is_polar": false, "nearest_neighbours_Å": {"C–H": 1.09, "C–F": 1.31, "C–C": 1.33, "C–P": 1.81, "Pd–Cl": 2.31}, "neighbours": {"Pd": "2 Cl at 2.31 Å and 2 P at 2.33 Å [PdCl₂P₂ square]", "C1": "1 C at 1.33 Å, 1 F at 1.36 Å (C–C–F 117°) and 1 P at 1.81 Å", "C2": "2 F at 1.31 Å and 1 C at 1.33 Å", "C3, C4, C7 and C8": "3 H at 1.09 Å and 1 C at 1.52 to 1.53 Å", "C5 and C6": "1 H at 1.09 Å, 2 C at 1.52 to 1.53 Å (C–C–C 112°) and 1 P at 1.84 to 1.85 Å", "P": "3 C (1 at 1.81, 1 at 1.84 and 1 at 1.85 Å) and 1 Pd at 2.33 Å", "H1, H2, H3, H4, H5, H6, H7, H8, H9, H10, H11, H12, H13 and H14": "1 C at 1.09 Å", "Cl": "1 Pd at 2.31 Å", "F1, F2 and F3": "1 C at 1.31 to 1.36 Å"}, "lowest_mixture_of_other_formulas": [{"formula": "CH4", "space_group": "I-43m", "share_of_atoms": 0.474, "formation_energy_eV_per_atom": -0.258, "structure_is_from": "the Materials Project"}, {"formula": "C", "share_of_atoms": 0.162}, {"formula": "C4H12PCl", "space_group": "P6_3mc", "share_of_atoms": 0.153, "formation_energy_eV_per_atom": -0.318, "structure_is_by_analogy": true}, {"formula": "PF5", "space_group": "P6_3/mmc", "share_of_atoms": 0.131, "formation_energy_eV_per_atom": -2.827, "structure_is_from": "the Materials Project"}, {"formula": "HCl", "space_group": "Cmc2_1", "share_of_atoms": 0.056, "formation_energy_eV_per_atom": -0.632, "structure_is_from": "the Materials Project"}, {"formula": "Pd3P", "space_group": "Pnma", "share_of_atoms": 0.024, "formation_energy_eV_per_atom": -0.513, "structure_is_from": "the Materials Project"}], "energy_above_that_mixture_meV_per_atom": 191}, "structure": {"cell": {"a": 8.051, "b": 8.07, "c": 9.014, "alpha": 81.79, "beta": 77.78, "gamma": 70.93}, "sites": [["Pd", "1a", 0, 0, 0], ["C", "2i", 0.0883, 0.216, 0.6426], ["C", "2i", 0.068, 0.6578, 0.3381], ["C", "2i", 0.2158, 0.3752, 0.9086], ["C", "2i", 0.2436, 0.788, 0.6468], ["C", "2i", 0.3342, 0.2096, 0.8319], ["C", "2i", 0.3478, 0.8891, 0.6999], ["C", "2i", 0.4549, 0.2529, 0.6871], ["C", "2i", 0.4722, 0.7726, 0.8062], ["P", "2i", 0.195, 0.0829, 0.7959], ["H", "2i", 0.1296, 0.4639, 0.833], ["H", "2i", 0.133, 0.3439, 1.0142], ["H", "2i", 0.1617, 0.8666, 0.5642], ["H", "2i", 0.1555, 0.7445, 0.7426], ["H", "2i", 0.2995, 0.4459, 0.9351], ["H", "2i", 0.3379, 0.6719, 0.5936], ["H", "2i", 0.3774, 0.3301, 0.6008], ["H", "2i", 0.3962, 0.731, 0.9123], ["H", "2i", 0.4164, 0.1229, 0.9115], ["H", "2i", 0.4276, 0.939, 0.6007], ["H", "2i", 0.4406, 0.1619, 0.1658], ["H", "2i", 0.4427, 0.3446, 0.2507], ["H", "2i", 0.4689, 0.6692, 0.2853], ["H", "2i", 0.4484, 0.8646, 0.3611], ["Cl", "2i", 0.19, 1.0011, 0.1589], ["F", "2i", 0.1721, 0.1875, 0.497], ["F", "2i", 0.1461, 0.5628, 0.4497], ["F", "2i", 0.1637, 0.6123, 0.2049]], "relaxed_in": "r²SCAN+rVV10", "before_relaxation": {"source": "a measured one from the Crystallography Open Database", "space_group": "P-1", "cell": {"a": 8.09, "b": 8.323, "c": 9.282, "alpha": 80.59, "beta": 77.72, "gamma": 70.9}, "sites": [["Pd", "1a", 0, 0, 0], ["C", "2i", 0.0727, 0.22, 0.6516], ["C", "2i", 0.0774, 0.6585, 0.329], ["C", "2i", 0.2094, 0.3664, 0.9047], ["C", "2i", 0.2295, 0.8031, 0.6558], ["C", "2i", 0.324, 0.2077, 0.8281], ["C", "2i", 0.3338, 0.9018, 0.7013], ["C", "2i", 0.4443, 0.2549, 0.6865], ["C", "2i", 0.4625, 0.7875, 0.8011], ["P", "2i", 0.1855, 0.086, 0.7974], ["H", "2i", 0.1278, 0.4403, 0.8413], ["H", "2i", 0.1426, 0.3323, 0.9978], ["H", "2i", 0.1455, 0.8794, 0.5955], ["H", "2i", 0.1657, 0.7549, 0.7436], ["H", "2i", 0.2849, 0.4275, 0.9236], ["H", "2i", 0.3102, 0.7118, 0.5991], ["H", "2i", 0.3715, 0.3298, 0.617], ["H", "2i", 0.3961, 0.7527, 0.8941], ["H", "2i", 0.4027, 0.1343, 0.897], ["H", "2i", 0.4032, 0.9445, 0.6108], ["H", "2i", 0.4634, 0.1499, 0.1799], ["H", "2i", 0.4634, 0.3128, 0.2474], ["H", "2i", 0.4807, 0.6872, 0.2887], ["H", "2i", 0.482, 0.8483, 0.3582], ["Cl", "2i", 0.1976, 0.9918, 0.1462], ["F", "2i", 0.1504, 0.1929, 0.5086], ["F", "2i", 0.1576, 0.563, 0.4379], ["F", "2i", 0.1699, 0.6127, 0.201]]}}, "measured": ["Measured at 203 K: a = 8.090 Å, b = 8.323 Å, c = 9.282 Å, α = 80.59°, β = 77.72° and γ = 70.90° (Barnes et al., Dalton Transactions, 2008; COD 7003087). The relaxed volume is 6.1% smaller. In the measured cell, the relaxed fractional coordinates put every atom but H within 0.19 Å of its measured place, and every H within 0.34 Å. A measured place of H is often rough, above all where it was found with X-rays, which hardly see H and put it too near the atom that it is bonded to. One C atom's nearest C in the measured crystal lies at 1.30 Å, and in the relaxed one those two lie 1.33 Å apart. Either the calculation or the measurement may be at fault, since published coordinates are often much less sure than the cell."], "notes_on_the_results": {"notes": ["DFT reaches this structure both by itself and after a learned potential has taken the relaxation's first steps. No distortion of lower symmetry was looked for, except any that an order of spins or orbitals brings, so the crystal may be unstable against one.", "Its volume ends 6% smaller than in the measured structure from which it began. The calculation leaves out thermal and zero-point expansion.", "The strongest bonds, judged by their lengths, form separate PdC₁₆P₂H₂₈Cl₂F₆ groups, and the shortest contact between those is H–H at 2.23 Å. Between atoms other than H it is F–F at 2.79 Å.", "The formation energy is relative to fcc Pd (ferromagnetic in r²SCAN+rVV10, unlike the real metal; the moments lower that metal by about 10 meV per Pd atom), graphite, black P (measured enthalpies usually start from red P or else from white P, which lies higher), H₂ molecules, Cl₂ molecules and F₂ molecules.", "No moments survive from a start with parallel spins.", "The band gap is indirect, from the zone-boundary point k = (0.5, 0, 0) to the zone-boundary point k = (0, 0, 0.5). The least direct gap lies at the zone-boundary point k = (0.5, 0, 0.5). Here k is in the reciprocal axes of the conventional cell."]}, "run_times": {"relaxation_and_ground_state": ["The learned potential PET-MAD, first guess at the structure, which DFT may not use (55 atoms): 28 s on 4 vCPUs (AMD EPYC).", "r²SCAN+rVV10 single point, 2 runs (55 atoms, spin-polarised): 8 s (18 k-points) and 9 s (3×3×3 k-mesh) on 16 vCPUs (AMD EPYC).", "r²SCAN+rVV10 relaxation, 4 runs (55 atoms): from 8 s (12 k-points, 5 steps) to 34 s (18 k-points, 14 steps) on 16 vCPUs (AMD EPYC), summing to 73 s.", "r²SCAN+rVV10 single point with band energies, 2 runs (55 atoms, 3×3×3 k-mesh): 17 s (bands at 89 k-points) and 18 s (bands at 107 k-points) on 16 vCPUs (AMD EPYC).", "Together these used 35 vCPU-minutes."]}}